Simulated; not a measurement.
{"formula": "C11H11N5O7", "space_group": "P-1", "property": "spin–orbit splittings at the band edges", "method": {"name": "r²SCAN with spin–orbit coupling", "program": "dft", "known_error": "In our tests on 11 semiconductors with no atom heavier than tellurium, r²SCAN's split-off energies were typically 5% under the measured ones (in Carrier and Wei, arXiv:cond-mat/0403409), while its gaps are usually too narrow, and its spin splittings have had only one test against measurement (Sakano et al., arXiv:1205.3005)."}, "notes": ["The bands, and so the gap, were made self-consistent with spin–orbit coupling, with no atom moved.", "The crystal has an inversion, which with time reversal keeps every level twofold, so no band's spins are split.", "Coordinates of k are in the reciprocal axes of the conventional cell."], "caution": "The crystal's structure or ground state is in some doubt; see the notes after the results.", "values": {"r²SCAN_gap_without_the_coupling_eV": 1.91, "r²SCAN_gap_with_the_coupling_eV": 1.91, "valence_top_at": "zone-boundary point k = (0.5, 0, 0)", "conduction_bottom_at": "zone-boundary point k = (0, 0, 0.5)", "valence_spin_splitting_meV": 0, "valence_spin_splitting_coefficient_α_eV_Å": 0, "conduction_spin_splitting_meV": 0, "conduction_spin_splitting_coefficient_α_eV_Å": 0}, "structure": {"cell": {"a": 6.921, "b": 9.456, "c": 10.212, "alpha": 79.78, "beta": 81.69, "gamma": 85.36}, "sites": [["C", "2i", 0.0343, 0.4469, 0.3627], ["C", "2i", 0.0607, 0.2809, 0.1986], ["C", "2i", 0.1271, 0.1651, 0.9962], ["C", "2i", 0.2012, 0.4866, 0.1237], ["C", "2i", 0.2287, 0.4075, 0.0226], ["C", "2i", 0.2379, 0.9619, 0.4628], ["C", "2i", 0.2754, 0.0951, 0.5077], ["C", "2i", 0.3352, 0.955, 0.3259], ["C", "2i", 0.3927, 0.1981, 0.4313], ["C", "2i", 0.4463, 0.0607, 0.2489], ["C", "2i", 0.4764, 0.1812, 0.3028], ["H", "2i", 0.0071, 0.1914, 0.9361], ["H", "2i", 0.0154, 0.805, 0.7347], ["H", "2i", 0.0474, 0.6391, 0.5738], ["H", "2i", 0.0571, 0.4538, 0.6501], ["H", "2i", 0.1021, 0.0654, 0.0663], ["H", "2i", 0.1633, 0.4654, 0.4056], ["H", "2i", 0.2637, 0.1544, 0.9303], ["H", "2i", 0.2472, 0.5916, 0.1285], ["H", "2i", 0.2996, 0.432, 0.9208], ["H", "2i", 0.4227, 0.2908, 0.472], ["H", "2i", 0.5137, 0.0497, 0.1485], ["O", "2i", 0.0997, 0.0317, 0.7183], ["O", "2i", 0.1361, 0.867, 0.5299], ["O", "2i", 0.2249, 0.2396, 0.6696], ["O", "2i", 0.2848, 0.7146, 0.3407], ["O", "2i", 0.3431, 0.8422, 0.1426], ["O", "2i", 0.324, 0.73, 0.8877], ["O", "2i", 0.3814, 0.6024, 0.7275], ["N", "2i", 0.0964, 0.4052, 0.2319], ["N", "2i", 0.1409, 0.2799, 0.0718], ["N", "2i", 0.194, 0.1234, 0.6393], ["N", "2i", 0.319, 0.829, 0.2665], ["N", "2i", 0.4022, 0.7103, 0.7755]], "relaxed_in": "r²SCAN+rVV10", "starting_structure": "a measured one from the Crystallography Open Database"}, "ground_state": {"method": "r²SCAN+rVV10", "program": "dft", "energy_above_hull_meV_per_atom": 494, "magnetic_order": "none"}, "notes_on_the_results": {"notes": ["Without the coupling, neither edge is a threefold level that lies clear of the other bands, so no split-off energy is given.", "The remaining notes are on the crystal's structure and ground state.", "Its volume ends 6% smaller than in the measured structure from which it began. The calculation leaves out thermal and zero-point expansion.", "In our tests on crystals of molecules, so narrow a gap in r²SCAN+rVV10 was typically 25 to 40% narrower than HSE06's, which may itself be too narrow."]}, "run_times": {"this_property": ["r²SCAN single point, 2 runs (68 atoms): 12 s (18 k-points) and 38 s (64 k-points) on 16 vCPUs (Intel Xeon).", "r²SCAN single point with band energies, 2 runs (68 atoms, 18 k-points): 33 s (bands at 53 k-points) and 58 s (bands at 94 k-points) on 16 vCPUs (Intel Xeon).", "r²SCAN+SOC single point with band energies (68 atoms, 18 k-points, with a search for the band edges over many further k-points): 45 s on 16 vCPUs (Intel Xeon).", "Together these used 50 vCPU-minutes."]}}